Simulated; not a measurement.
{"formula": "Zr6Rh5Au", "space_group": "Immm", "property": "Mössbauer parameters", "of": {"nucleus": "197Au"}, "method": {"name": "r²SCAN", "program": "dft", "known_error": "Those of linear gold(I) were 11 to 38% too small, and those of square-planar gold(III) up to 1.9 mm/s off, most of all where the measured one is near zero."}, "notes": ["Spin–orbit coupling is left out, which can move the gradients at and beside Au. In our tests it moved some heavy elements' by next to nothing, and Bi's in Bi₂Se₃ by over half.", "The line was fitted to shifts from −1.47 to +2.45 mm/s, so one outside that range may be further off."], "values": {"sites": {"Au": {"isomer_shift_mm_per_s": null, "quadrupole_splitting_mm_per_s": -0.44, "Vzz_1e21_V_per_m2": -4.12, "asymmetry": 0.3, "Vzz_axis": "along b"}}}, "structure": {"cell": {"a": 4.61, "b": 6.728, "c": 14.023}, "sites": [["Zr", "4g", 0, 0.2444, 0], ["Zr", "8l", 0, 0.2506, 0.3314], ["Rh", "2b", 0, 0.5, 0.5], ["Rh", "4i", 0, 0, 0.161], ["Rh", "4j", 0.5, 0, 0.3215], ["Au", "2c", 0.5, 0.5, 0]], "relaxed_in": "r²SCAN", "starting_structure": "a calculated one from the Alexandria database"}, "ground_state": {"method": "r²SCAN", "program": "dft", "energy_above_hull_meV_per_atom": 101, "magnetic_order": "none"}, "notes_on_the_results": {"notes": ["The parameters are for atoms at rest. Velocities are for the γ ray of 77.3 keV. The splitting has the sign of eQVzz, for the ground level's tabulated quadrupole moment Q of +547 mb (Stone, IAEA, INDC(NDS)-0833, 2021).", "At Au the isomer shift comes out as +6.63 mm/s.", "At Au, a coarser mesh of k-points changes the quadrupole splitting by 0.04 mm/s.", "By Löwdin's projections in the DFT code, Au's d orbitals hold 9.52 electrons, and dxy + dx²−y² − (dxz + dyz)/2 − dz² is +0.01, with z along the axis of Vzz. These counts move charge from anions to cations, so they compare only between sites with like neighbours, and to about 0.03 electron. A positive imbalance makes Vzz more positive, but uneven p orbitals, which aren't counted, often outweigh it.", "The isomer shift is against a source in Pt, from the density at the nucleus by a straight line that is fitted to the measured shifts of 12 sites. It misses those by nearly a fifth of their range, so the shift isn't given as a value."]}, "run_times": {"this_property": ["r²SCAN single point with electric field gradients (12 atoms, 960 k-points): 2.1 min on 4 vCPUs (Intel Xeon).", "r²SCAN single point with electric field gradients on a coarser k-mesh as a check (12 atoms, 432 k-points): 28 s on 4 vCPUs (Intel Xeon).", "r²SCAN single point (12 atoms, 432 k-points): 34 s on 16 vCPUs (Intel Xeon).", "Together these used 19 vCPU-minutes."]}}